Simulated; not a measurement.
{"formula": "Ti2Pt2AlSb", "space_group": "I-42d", "property": "piezoelectric response", "method": {"name": "r²SCAN, from the Berry phases and stresses of strained cells, the Born charges and the vibrations at Γ, at 0 K", "program": "dft", "known_error": "In our tests of r²SCAN on three crystals like wurtzite, d₃₃ was 2 to 20% from the measured one, and a soft crystal's coefficients, or those whose electrons' and atoms' parts largely cancel, can be much further off."}, "notes": ["The coefficients are the independent ones of one domain, in Voigt's notation, with x along a and y in the plane of a and b. e is for a held strain, and d for a free crystal. Both change sign in the inverted crystal.", "The values leave out spin–orbit coupling.", "The remaining notes are on the crystal's structure and ground state.", "In an intermetallic compound, boride, carbide or silicide of a transition metal, the gap in r²SCAN can be too wide as well as too narrow.", "With spin–orbit coupling a gap in r²SCAN is usually too narrow, so it needn't be nearer the real one than the gap without."], "values": {"largest_longitudinal_e_C_per_m2": 0.27, "largest_longitudinal_d_pC_per_N": 1.7, "largest_shear_d_pC_per_N": 3.5, "size_of_hydrostatic_d_pC_per_N": 0.0, "largest_longitudinal_g_mV_m_per_N": 8.3, "largest_thickness_coupling_k2_percent": 0.1, "largest_shear_thickness_coupling_k2_percent": 0.4, "largest_clamped_film_e31f_C_per_m2": 0.27, "largest_harvesting_figure_GPa": 0.35, "e_C_per_m2": {"e14": 0.22, "e36": 0.27}, "d_pC_per_N": {"d14": 2.8, "d36": 3.5}, "elastic_constants_GPa": {"C11": 221, "C12": 119, "C13": 115, "C33": 217, "C44": 77.9, "C66": 76.5}}, "structure": {"cell": {"a": 6.091, "c": 12.174}, "sites": [["Ti", "8c", 0, 0, 0.2446], ["Pt", "8d", 0.2363, 0.25, 0.125], ["Al", "4a", 0, 0, 0], ["Sb", "4b", 0, 0, 0.5]], "relaxed_in": "r²SCAN", "starting_structure": "a calculated one from the Open Quantum Materials Database"}, "ground_state": {"method": "r²SCAN", "program": "dft", "energy_above_hull_meV_per_atom": 0, "magnetic_order": "none"}, "notes_on_the_results": {"notes": ["The longitudinal e is largest in size along (x, y, z) = (0.58, 0.58, 0.58), at +0.27 C/m². Of that, +0.24 comes from the electrons with the atoms held, and +0.03 from the atoms' shifts.", "A plate's most nearly longitudinal thickness vibration has a coupling k² of up to 0.1%, with the plate's normal along (x, y, z) = (0.58, 0.58, 0.58). Along it, the static permittivity with the cell held is 23.8, and the stiffness against stretching is 254 GPa. A shear thickness vibration's k² is up to 0.4%, with the normal along (x, y, z) = (0.71, 0.00, 0.70). Its motion is along (x, y, z) = (0.00, 1.00, 0.00), with an e of 0.24 C/m² in size and a stiffness at zero field of 77.2 GPa. The static permittivity along that normal is 23.9.", "In a film that its substrate holds in the plane, the transverse coefficient e₃₁,f, which is the charge on its faces for a stretch in the plane, is up to 0.27 C/m² in size, with the film's normal along (x, y, z) = (0.50, 0.50, 0.71). With that normal, e₃₁,f is −0.27 C/m² for a stretch along (x, y, z) = (0.71, −0.71, 0.00), against −0.15 for one across that. Of the −0.27, −0.23 comes from the electrons with the atoms held, and −0.04 from the atoms' shifts. The harvesting figure e₃₁,f²/ε is up to 0.35 GPa, with the normal along (x, y, z) = (0.50, 0.50, 0.71), where the film's relative permittivity is 23.9.", "In size, the largest longitudinal d is 1.7 pC/N, along (x, y, z) = (0.58, 0.58, 0.58). The largest voltage coefficient g of a plate with electrodes on its faces, which is d over the free crystal's permittivity, both along its normal, is 8.3 mV m/N, along (x, y, z) = (0.58, 0.58, 0.58). The largest shear coefficient of any cut is 3.5 pC/N in size, with the field along c, and the shear in the plane normal to the field. The crystal isn't polar, so an equal pressure on all sides gives no polarisation."]}, "run_times": {"this_property": ["r²SCAN DFPT Γ-point phonons, permittivity and Born charges with their ground state (12 atoms, 5×5×5 k-mesh, further k-points of its own for the field's response): 71 s on 16 vCPUs (Intel Xeon).", "r²SCAN single point with Berry-phase polarisation (12 atoms, 8×8×8 k-mesh): 32 s on 4 vCPUs (AMD EPYC).", "r²SCAN single point with Berry-phase polarisation, 4 runs (12 atoms, 8×8×8 k-mesh): 20 to 40 s each on 16 vCPUs, summing to 2.1 min.", "Together these used 55 vCPU-minutes."]}}